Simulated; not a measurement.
{"formula": "La2NCl3", "space_group": "Ibam", "property": "electronic permittivity and Born charges", "method": {"name": "HSE06 perturbation theory, with the ions held, on the structure from r²SCAN", "program": "dft", "known_error": "In our tests of HSE06 on 19 crystals without moments, the electronic permittivity was typically 2% from the measured one, and at worst 35% too low."}, "notes": ["The indices and the reflectance, at normal incidence, hold well below the gap and above the vibrations, and the polarisability is by Clausius and Mossotti's relation. A single permittivity is a mean over directions, and the single index and the reflectance follow from the mean electronic permittivity. The principal indices are listed lowest first, and the birefringence is their spread.", "Tensors have x along a and y in the plane of a and b, and a Born tensor is that of the atom at its site's listed position, with a row for each direction of the field. An element's sites are numbered in the structure's order.", "The structure's stability wasn't tested in HSE06.", "The remaining notes are on the crystal's structure and ground state.", "The gap of a halide in r²SCAN is typically 25 to 35% too narrow, by our tests."], "caution": "The crystal's structure or ground state is in some doubt; see the notes after the results.", "values": {"electronic_permittivity": 3.93, "refractive_index": 1.98, "principal_refractive_indices": [1.949, 1.953, 2.044], "birefringence": 0.094, "reflectance_below_the_gap": 0.109, "electronic_polarisability_Å3_per_formula_unit": 17.5, "electronic_permittivity_tensor": [[3.81, 0, 0], [0, 3.8, 0], [0, 0, 4.18]], "born_charges_e": [{"site": "La", "mean": 3.87, "tensor": [[3.74, 0.44, 0], [0.44, 3.65, 0], [0, 0, 4.21]]}, {"site": "N", "mean": -3.5, "tensor": [[-2.87, 0, 0], [0, -3.03, 0], [0, 0, -4.61]]}, {"site": "Cl1", "mean": -1.36, "tensor": [[-2.06, 0, 0], [0, -0.79, 0], [0, 0, -1.23]]}, {"site": "Cl2", "mean": -1.44, "tensor": [[-1.27, 0.61, 0], [0.57, -1.75, 0], [0, 0, -1.3]]}]}, "structure": {"cell": {"a": 6.946, "b": 13.829, "c": 6.171}, "sites": [["La", "8j", 0.177, 0.0937, 0], ["N", "4a", 0, 0, 0.25], ["Cl", "4b", 0.5, 0, 0.25], ["Cl", "8j", 0.1886, 0.8031, 0]], "relaxed_in": "r²SCAN", "starting_structure": "a calculated one from the Materials Project"}, "ground_state": {"method": "r²SCAN", "program": "dft", "energy_above_hull_meV_per_atom": 0, "magnetic_order": "none"}, "notes_on_the_results": {"notes": ["The remaining notes are on the crystal's structure and ground state.", "Learned potentials relaxed some other structures of this formula and put them higher, and DFT didn't calculate them, so one may still be lower."]}, "run_times": {"this_property": ["HSE06 single point (12 atoms, 16 k-points): 11 s on 16 vCPUs (AMD EPYC).", "HSE06 DFPT permittivity and Born charges with their ground state (12 atoms, 16 k-points, further k-points of its own for the field's response): 54 s on 16 vCPUs (AMD EPYC).", "Together these used 17 vCPU-minutes."]}}